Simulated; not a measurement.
{"formula": "SiC", "space_group": "F-43m", "property": "the elastic constants, and the bulk, shear and Young's moduli", "method": {"name": "small strains, starting from the crystal as relaxed in r²SCAN+D4", "program": "our DFT code", "run_in": "r²SCAN+D4", "as_run": ["Our DFT code strained the relaxed crystal, in r²SCAN+D4."], "in_general": "The cell is strained slightly along each independent direction, its atoms are relaxed, and the elastic constants are read from the stresses, in the ground state's own method and magnetic order. The moduli are Hill's means for a dense polycrystal at 0 K. They say how a perfect crystal gives at first, and nothing of when it yields or breaks. Our DFT code, VASP or ABINIT gives the forces and stresses, and our own scripts fit the constants to them. Outside our DFT code they also relax the atoms, and they correct VASP's stress for its cutoff."}, "notes": ["Our DFT code strained the relaxed crystal, in r²SCAN+D4."], "structure": {"cell": {"a": 4.347}, "sites": [["Si", "4a", 0, 0, 0], ["C", "4c", 0.25, 0.25, 0.25]], "relaxed_in": "r²SCAN+D4", "starting_structure": "a measured one from the Crystallography Open Database"}, "values": {"bulk_modulus_in_GPa": 230, "shear_modulus_in_GPa": 205, "Young's_modulus_in_GPa": 473}, "notes_on_the_results": {"notes": ["Elastic constants in GPa (atoms relaxed under strains of about 1%): C₁₁ = 416, C₁₂ = 137, C₄₄ = 264.", "A polycrystal, by Hill's mean: bulk modulus 230 GPa, shear modulus 205 GPa, Young's modulus 473 GPa, Poisson's ratio 0.16.", "A scan of these strained cells with the program dftd4 found no sharp step in D4."]}, "run_times": {"this_calculation": ["Our DFT code, r²SCAN+D4 relaxation in a fixed cell for the elastic constants, 3 runs (2 atoms, 10×10×10 k-mesh): from 2 s (1 step) to 6 s (3 steps) on 4 vCPUs, summing to 12 s.", "dftd4, D4 dispersion coefficients under strain (2 atoms): 1 s on 4 vCPUs (AMD EPYC).", "Together these used 52 vCPU-seconds."]}}